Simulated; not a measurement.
{"film": "amorphous In–Ga–Zn oxide (In:Ga:Zn = 2:1:3)", "defect": "a proton", "series": "Protons in whole cells of amorphous In–Ga–Zn oxides, from film to film", "method": "Plane-wave PAW DFT in our DFT code, at the one k-point (¼, ¼, ¼) and at the film's own fixed lattice. r²SCAN found the structures, with the middle of a smooth cutoff at 330 eV in the searches and then at 540 eV. HSE06, DD-PBE0 and HISS are single points at those structures, at 510 eV. DD-PBE0 has 1/ε∞ = 0.26 of exact exchange, by the film's calculated ε∞, and HISS is a double range-separated hybrid. An even number of electrons was relaxed without spin, and then tested for a lower magnetic state in r²SCAN, but not in the hybrids. \"HSE06, relaxed\" has each structure converged again in HSE06. The search alone was at the k-point (½, ½, ½). A site is named by the metals about its O in the perfect film. The proton was relaxed from three starts on every O, and from more on the lower ones, with no anneal of the film. The hydride was relaxed in holes throughout the cell, and again about the lowest. A minimum or a hop wasn't kept if its atoms that move over 0.5 Å are 20 or more, and form a chain across the cell, and so join their own images. A glass can relax for good when it's disturbed. So at low or limiting minima the defect was undone and the film relaxed, and any gain of over 0.05 eV was added back there, and at each minimum that is nearer to that film than to the first. That test can miss a gain, so a low site may still owe some of its depth to one. It can also find a gain that a form hadn't taken, which puts that form too high. At −1, H was also searched throughout the cell as a hydroxyl beside two electrons that metals trap, mostly by drawing two metals together as the O between them made way. That search was at (¼, ¼, ¼), and passed over any form whose undoing left the glass itself lower. Each such form has its own correction for images. It had no hops, so how fast it arises is unknown. The table's energies are r²SCAN single points at 540 eV on the search's structures. An O's lowest minimum may also be one that the search for hops came upon, and the low sites were searched hardest. The cell's lowest were relaxed again at 540 eV. A linear fit of ours, of the hybrids' energies to interatomic distances, then picked any further minima of charge +1 that a hybrid might put under the lowest, and up to three of those were converged too. One was passed over if it lay in another relaxed film, or if its own or a neighbour's undoing showed a gain in r²SCAN, or by that fit one of over half its depth in a hybrid. No value is the fit's. A formation energy has the Fermi level at the same method's conduction edge, with the atoms at rest, counts O from ½O₂ and H from ½H₂, and has Kumagai and Oba's correction for a charge's images, as the mean over the cell's converged structures at that charge. The level is the Fermi level at which the lowest forms that were found at the two charges tie, wherever they lie in the cell. It's counted from that edge, so one in the gap is negative. Lengths, charges and harmonic wavenumbers are r²SCAN's. In, Ga and Zn count as bonded to O within 2.65, 2.35 and 2.5 Å, and to H within 2.45, 2.2 and 2.25. A bond to O is broken or made if it passes that by 0.15 Å on both sides.", "film's_making": "The film is modelled by 7 cubic, periodic and stoichiometric cells of 162 atoms, with no surface and no hydrogen of their own. A learned potential cooled each from a melt, at 10 K/ps from 1,900 to 700 K, at no pressure. 3 more of this film's cells were dropped for beginning to crystallise. r²SCAN relaxed the cells to zero pressure, though a cube keeps a shear stress of about 1 GPa, and aged them: it put a vacancy (neutral, and +2) or a proton at each O, or a hydride beside each metal atom, relaxed, undid that and relaxed again, and kept any form that was over 0.04 eV lower with no O–O or metal–metal bond. A wider search can still find lower ones. A sputtered or ALD film isn't made so, and its structure may differ.", "known_errors": "In six cells of different compositions, r²SCAN's search for the proton went on with more starts at every O and about 70% more hops, which lowered the lowest site in one, by 0.06 eV. An anneal by a learned potential, of 32 ps at up to 900 K, then led to a deeper site in two, by 0.12 and 0.18 eV (9 and 15% of the long-range barrier), or in all six, by up to 0.5, if changes that span the cell count. None of those cells was of lowered density. Some of a site's depth in a hybrid may be a gain of the film's that r²SCAN lacks. The remaining tests were of defects at single sites in such films. Forms in five compositions were relaxed again in cells eight times as large, in r²SCAN at the lower cutoff and with no new search. Some bare vacancies then gave their electrons to the band, and fell by 0.4 to 1.5 eV (30% of r²SCAN's gap or more), so the small cell can hold forms that a film wouldn't. They were all three neutral ones whose filled level lay within 0.3 eV of the conduction edge, three of 13 from there to 0.7, and seven of nine at +1 within 0.6, but none of 13 deeper forms. With electrons kept at the defect, 39 levels moved by 0.05 eV (root mean square; 4% of that gap), and 81 formation energies by 0.06, but 20 others, in which more than five atoms move over 0.5 Å, by 0.18 (15%). At the same structures, 16 r²SCAN levels differed in VASP by 0.04 eV, and 40 formation energies by 0.07 (root mean squares; 3 and 5% of the gap). From each method's conduction edge, 29 levels lay on average 0.57 eV higher in r²SCAN than in the RPA with G₀W₀'s edge, and 0.40 higher in HSE06 (19 and 14% of G₀W₀'s gap). DD-PBE0's and HISS's differed from the RPA's by 2 and 5% of it (root mean squares), though their gaps are 17% wider. Those tests were made before the hydroxyl was searched at −1. With about twice the starts its energy stayed within 0.05 eV at 17 of 24 sites, fell at six, by up to 0.3 eV (about 25% of r²SCAN's gap), and rose at one, by 0.4. A site then also starts from the whole cell's other minima, which lowered about one in eight, by a median of 0.3 eV and up to 1.2. Others may be missed by as much. In cells eight times as large, 20 forms with two electrons trapped beside one H were relaxed again too. Five of the nine whose filled level lay over r²SCAN's conduction edge or within 0.3 eV of it gave them to the band, but none of 11 deeper ones. With their electrons kept, their levels moved by 0.05 eV (root mean square; 3% of r²SCAN's gap). With the hydroxyl, 13 r²SCAN levels differed in VASP by 0.02 eV (2% of the gap), and 11 lay on average 0.57 eV over the RPA's, HSE06's 0.36 over, DD-PBE0's 0.04 under and HISS's 0.06 over (19, 12, 1 and 2% of G₀W₀'s gap). The correction for images puts its whole charge at the H, which by a model of two point charges lowers its level by about 0.02 eV.", "lab_check": "We found no measured thermodynamic level or formation energy of this defect in an amorphous film, so those and their trends with composition are unchecked. r²SCAN and HSE06 make H a shallow donor in crystalline ZnO, In₂O₃ and β-Ga₂O₃, as H or muonium is observed to be, while DD-PBE0 and HISS put its (+1/−1) level 0.3 eV under β-Ga₂O₃'s conduction edge. In dense amorphous InGaZnO₄ each method makes the lowest H⁺ stabler than the lowest H⁻ up to the conduction edge, in all eight cells, and in HSE06 no neutral atom was stable at any of 58 sites, as measured carriers and muons imply. A hydroxyl beside two trapped electrons, which was searched after that check, is stabler than the cell's lowest H⁺ at the edge in one of them in DD-PBE0 and HISS, and in none in r²SCAN or HSE06. With no bar set, H⁻'s filled level there (at the 50 or so sites where it stood out from the valence band) was on average 27% shallower in HSE06 than a measured state that grows with H but may be OH's, and 3 to 6% deeper in HISS and DD-PBE0. Five of hydrogen's harmonic wavenumbers in crystalline ZnO and In₂O₃ were 5.3% from measured ones in r²SCAN (root mean square, with the stretches' anharmonicity taken out), which just misses our bar of 5%. HSE06's gap of amorphous InGaZnO₄ is 21% under measured ones, and DD-PBE0's and HISS's are 8 to 9% over.", "cell": {"name": "cell 1", "atoms": "In24 Ga12 Zn36 O90", "side_Å": 12.56, "film's_density_g/cm³": 6.06, "defects_per_cm³": "5e+20"}, "table_in_r²SCAN": {"columns": "the O and its metals; and at its lowest minimum, H's distances to that O and to the next in Å, the furthest move of an atom of the film in Å, and the energy. Energies are in eV, over the table's lowest.", "rows": ["72 In3Zn 0.999 1.63 0.8 0.69", "73 InZn3 1.003 1.66 0.6 0.80", "74 In2Zn2 1.037 1.52 0.3 1.19", "75 InZn3 0.980 2.04 1.0 0.87", "76 GaZn3 0.976 2.02 0.8 0.95", "77 InGa2Zn 0.974 2.35 1.0 1.26", "78 In2Zn 1.020 1.63 0.3 0.10", "79 InZn3 0.987 2.00 2.0 0.76", "80 In2Ga2 0.989 1.67 0.6 0.82", "81 InZn3 0.992 1.68 1.6 0.48", "82 GaZn3 1.066 1.40 0.8 1.31", "83 In2Zn2 1.038 1.52 1.0 0.94", "85 GaZn3 0.990 1.72 1.1 0.56", "86 In3Zn 0.969 2.19 0.5 1.05", "87 In2Zn2 1.024 1.54 0.8 0.89", "88 InZn3 0.983 1.79 0.7 0.72", "89 In3Zn 0.988 1.78 0.8 1.42", "90 Ga2Zn2 0.988 1.96 0.5 1.56", "91 In3Zn 0.981 1.93 0.4 1.13", "92 GaZn3 1.027 1.50 1.6 0.53", "93 InZn3 0.980 1.95 0.8 0.92", "94 InGaZn2 0.970 2.16 0.6 1.46", "95 InGaZn 1.028 1.53 0.5 0.79", "96 InZn3 0.988 1.70 1.4 0.41", "97 InZn3 1.011 1.55 0.7 1.71", "98 In2Ga 1.014 1.58 1.2 0.67", "99 InZn3 1.001 1.56 0.6 0.35", "100 InGaZn 1.045 1.46 0.9 1.02", "101 InGa2 1.050 1.45 0.9 1.05", "102 In4 0.979 1.96 0.8 1.24", "103 InGaZn 0.977 1.93 0.6 0.71", "104 Zn4 0.999 1.82 1.1 1.20", "105 In2GaZn 0.988 1.86 0.5 1.37", "106 In2Zn 0.996 1.76 0.3 0.00", "107 In4 1.031 1.54 0.3 1.60", "108 In2Zn2 0.972 2.06 0.5 0.92", "109 InZn3 0.979 1.93 1.1 0.95", "110 In2GaZn 1.021 1.54 0.9 0.96", "111 In2Zn2 1.020 1.57 0.5 1.04", "112 In2GaZn 0.965 2.62 1.3 1.27", "113 In3Ga 1.038 1.49 0.6 1.40", "114 In3Zn 1.019 1.48 0.7 0.55", "115 In2Zn 0.981 1.91 0.6 0.47", "116 In2Zn2 0.970 2.70 0.5 0.98", "117 In2Zn 0.966 2.31 0.5 0.60", "118 In2Zn2 1.048 1.53 0.8 1.31", "119 In2Zn2 0.986 1.88 0.8 0.45", "120 InGaZn2 0.976 2.00 1.2 0.53", "121 InGaZn2 1.013 1.53 1.2 0.88", "122 In3Zn 1.017 1.61 0.5 1.17", "123 InGa2 1.059 1.43 1.5 1.12", "124 In2Zn2 0.975 2.31 0.6 1.71", "126 In3Zn 0.975 2.13 0.6 1.07", "127 GaZn2 0.988 1.86 0.5 1.22", "128 InGa2Zn 0.977 2.05 0.4 2.19", "129 InGaZn 0.978 1.86 0.4 0.77", "130 InGaZn2 1.051 1.41 1.0 0.67", "131 InGa3 0.997 1.70 0.5 1.65", "132 InZn3 1.012 1.56 0.8 0.99", "133 InGa2Zn 1.014 1.60 1.7 0.90", "134 In2GaZn 0.972 2.27 0.5 0.78", "135 Ga2Zn 0.974 2.45 0.4 1.56", "136 In2GaZn 1.061 1.41 1.1 1.00", "137 Ga2Zn 1.009 1.69 0.5 1.46", "138 InGaZn 0.982 1.97 0.4 1.68", "139 In2Ga 1.037 1.45 0.5 0.45", "140 In3Zn 0.980 2.15 0.6 1.95", "141 InGaZn2 0.975 2.08 0.4 1.42", "142 In2GaZn 0.977 2.10 0.6 1.01", "143 InZn2 0.968 2.46 0.7 0.94", "144 InZn3 0.970 2.40 1.1 1.05", "145 InGaZn 1.025 1.52 0.5 0.74", "146 InGaZn2 1.004 1.60 0.6 0.84", "147 In2Zn2 1.005 1.63 1.5 0.56", "148 In3Zn 0.986 1.69 0.6 1.78", "149 InZn3 0.995 1.66 0.7 1.67", "150 InGaZn2 0.994 1.75 0.7 1.04", "151 GaZn2 0.967 2.54 0.5 0.85", "152 In2Zn2 0.997 1.72 0.5 1.18", "153 InGaZn 1.018 1.56 0.5 0.76", "154 InGaZn2 0.970 2.34 0.5 1.14", "155 In3Ga 0.993 1.75 0.4 1.33", "156 InGaZn2 0.993 1.75 0.8 1.26", "157 In2Zn2 0.977 1.99 1.4 1.31", "158 In2Ga 0.985 1.78 0.4 0.63", "159 In3Zn 1.003 1.67 0.6 1.15", "160 In2Zn2 1.009 1.55 0.9 0.41", "161 In3Zn2 0.974 2.14 0.8 1.50"], "mean_eV": 1.02, "standard_deviation_eV": 0.41, "mean_by_metals_eV": {"In2Zn": "0.29 at 4 sites", "In2Ga": "0.58 at 3 sites", "GaZn3": "0.84 at 4 sites", "InZn3": "0.90 at 13 sites", "InGaZn": "0.92 at 7 sites", "In2Zn2": "0.99 at 13 sites", "InGaZn2": "1.03 at 9 sites", "In2GaZn": "1.07 at 6 sites", "In3Zn": "1.20 at 10 sites", "InGa2Zn": "1.45 at 3 sites"}}, "O_on_which_no_minimum_was_kept": {"In2Zn2": 1, "InZn3": 1}, "cell's_gap_eV": {"r²SCAN": 0.93, "HSE06": 2.02, "DD-PBE0": 2.81, "HISS": 2.91, "HSE06, relaxed": 2.08}, "lowest_at_charge_+1": [{"site": "O 106 (In2Zn)", "its_metals_in_the_perfect_film_(and_how_many_O_each_has)": "Zn at 1.92 Å (4 O), In at 2.04 Å (5 O), In at 2.06 Å (6 O)", "hydrogen_is": "a hydroxyl", "hydrogen": [{"nearest_O_Å": 0.996, "next_O_Å": 1.77, "between_those_O_Å": 2.72, "nearest_O's_metals": "Zn at 2.12 Å (4 O), In at 2.18 Å (6 O), In at 2.19 Å (5 O)", "Bader_charge_e": 0.62}], "H's_wavenumbers_cm⁻¹": [3142, 1083, 977], "film's_change": {"furthest_move": "O by 0.34 Å"}, "atoms_within_3.5_Å_xyz": "H 0.00 0.00 0.00; O -0.50 0.19 -0.84; O 0.29 -0.22 1.73; Zn -2.30 0.23 0.26; O 0.13 -2.40 -0.48; In -0.28 2.33 -1.21; In 0.04 -1.34 -2.32; O 1.34 2.48 0.20; In 1.53 -1.93 1.45; O -2.18 2.15 0.05; In 0.91 1.77 2.35; O -2.48 -1.45 1.16; Zn -1.15 -1.24 2.60; O 3.12 -1.01 0.29; Zn -1.74 -2.84 -0.01", "formation_energy_eV": {"r²SCAN": -1.56, "HSE06": -1.4, "DD-PBE0": -1.06, "HISS": -1.07, "HSE06, relaxed": -1.36}}, {"site": "O 78 (In2Zn)", "its_metals_in_the_perfect_film_(and_how_many_O_each_has)": "Zn at 1.94 Å (4 O), In at 2.11 Å (6 O), In at 2.13 Å (6 O)", "hydrogen_is": "a hydroxyl", "hydrogen": [{"nearest_O_Å": 1.018, "next_O_Å": 1.63, "between_those_O_Å": 2.65, "nearest_O's_metals": "Zn at 2.11 Å (4 O), In at 2.21 Å (6 O), In at 2.28 Å (6 O)", "Bader_charge_e": 0.62}], "H's_wavenumbers_cm⁻¹": [2694, 1203, 1152], "film's_change": {"furthest_move": "O by 0.27 Å"}, "atoms_within_3.5_Å_xyz": "H 0.00 0.00 0.00; O 0.25 -0.17 0.97; O -0.55 0.25 -1.52; Zn -2.29 0.23 -0.57; In 1.51 -1.97 0.71; Zn -1.27 -1.30 1.90; O 0.11 -2.38 -1.15; In 0.92 1.90 1.66; O 1.29 2.53 -0.48; O -2.53 -1.42 0.42; In -0.32 2.31 -1.91; In -0.02 -1.20 -2.95; O -2.26 2.18 -0.65; O 3.06 -1.03 -0.43; O -1.08 2.52 1.87; Zn -1.77 -2.82 -0.74", "formation_energy_eV": {"r²SCAN": -1.45, "HSE06": -1.3, "DD-PBE0": -0.97, "HISS": -0.97, "HSE06, relaxed": -1.26}}], "lowest_H⁻_at_charge_−1,_from_163_starts": [{"hydrogen_is": "H on metal", "hydrogen": [{"nearest_O_Å": 2.341, "its_metals": "Zn at 1.60 Å (3 O), Zn at 1.65 Å (4 O)", "Bader_charge_e": -0.41}], "H's_wavenumbers_cm⁻¹": [1820, 1008, 689], "film's_change": {"furthest_move": "Zn by 0.42 Å", "bonds_broken": "1 In–O", "bonds_made": "1 Zn–O"}, "atoms_within_3.5_Å_xyz": "H 0.00 0.00 0.00; Zn -0.72 -1.39 -0.29; Zn -0.08 0.77 1.46; O 2.10 -0.06 1.03; O -1.20 2.18 0.43; O -1.66 -0.52 -1.99; O 0.81 -2.31 -1.23; In 2.57 -1.19 -0.62; O 1.81 -0.06 -2.44; In -2.04 1.74 -1.51; O -2.33 -1.93 0.62; O -1.37 0.29 2.83; O 1.07 2.32 2.02; Zn 0.42 3.30 0.27; O 2.11 2.58 -0.34; In 0.19 -1.21 -3.16; O 0.77 -1.86 2.81; Ga 2.71 1.72 1.29", "formation_energy_eV": {"r²SCAN": 0.93, "HSE06": 0.74, "DD-PBE0": 0.39, "HISS": 0.24, "HSE06, relaxed": 0.7}}, {"hydrogen_is": "H on metal", "hydrogen": [{"nearest_O_Å": 2.416, "its_metals": "Zn at 1.64 Å (4 O), Zn at 1.71 Å (4 O)", "Bader_charge_e": -0.44}], "H's_wavenumbers_cm⁻¹": [1656, 942, 610], "film's_change": {"furthest_move": "Zn by 0.64 Å", "move_over_0.5_Å": "1 Zn", "bonds_broken": "1 Zn–O"}, "atoms_within_3.5_Å_xyz": "H 0.00 0.00 0.00; Zn -1.38 0.50 -0.73; Zn 0.19 -1.52 0.76; O 2.11 -1.16 -0.23; Zn 2.61 0.52 0.66; O -1.40 2.00 1.25; O -0.55 -0.80 2.57; Zn -0.23 1.16 2.56; O -1.30 -0.62 -2.54; O -0.98 2.26 -1.61; O -1.10 -2.79 0.01; O -3.06 -0.06 0.21; O 1.70 1.50 2.20; Zn 0.97 2.48 -1.71; O 2.32 2.30 -0.35; Zn -1.02 -2.48 -2.01", "formation_energy_eV": {"r²SCAN": 0.96, "HSE06": 0.84, "DD-PBE0": 0.49, "HISS": 0.49, "HSE06, relaxed": 0.79}}], "level_(+1/−1)_with_H⁻_alone_at_−1,_from_the_conduction_edge_eV": {"r²SCAN": 1.24, "HSE06": 1.07, "DD-PBE0": 0.73, "HISS": 0.65, "HSE06, relaxed": 1.03}, "methods_agree_on_its_sign": true, "lowest_hydroxyls_beside_two_trapped_electrons_at_charge_−1,_from_405_starts": [{"hydrogen_is": "a hydroxyl", "hydrogen": [{"nearest_O_Å": 1.012, "next_O_Å": 1.53, "between_those_O_Å": 2.47, "nearest_O's_metals": "Zn at 1.98 Å (4 O), In at 2.17 Å (4 O), In at 2.21 Å (6 O)", "Bader_charge_e": 0.63}], "trapped_electrons": {"of_the_highest_filled_level": "In with 4 O has 16% (and gains 0.58 e), In with 3 O has 15% (and gains 0.55 e)", "closest_of_those_metals": "In–In at 2.82 Å, against 3.66 in the perfect film"}, "H's_wavenumbers_cm⁻¹": [2768, 1193, 1082], "film's_change": {"furthest_move": "O by 2.78 Å", "move_over_0.5_Å": "12 O, 1 In and 2 Zn", "bonds_broken": "8 In–O, 1 Ga–O and 2 Zn–O", "bonds_made": "6 In–O, 1 Ga–O and 5 Zn–O"}, "atoms_within_3.5_Å_xyz": "H 0.00 0.00 0.00; O 0.57 0.44 0.71; O -1.14 -0.01 -1.02; Zn -0.35 2.18 0.88; O -1.10 -1.53 1.70; Ga -0.72 1.56 -1.87; In 2.54 0.80 -0.14; In 0.93 -0.95 2.39; In -2.60 -0.40 0.77; O 1.19 -2.34 0.81; O 2.42 -0.87 -1.37; Ga -0.53 -2.93 0.39; O 0.16 2.88 -0.90; O -2.27 1.86 0.94; O -1.55 -2.70 -1.14; O 0.46 1.17 -3.26; O 2.85 0.10 2.02", "formation_energy_eV": {"r²SCAN": 0.89, "HSE06": 0.45, "DD-PBE0": 0.11, "HISS": 0.09, "HSE06, relaxed": 0.4}, "notes": ["It came from the search at a single site, whose runs are in that one's record.", "The film doesn't go back once this form is undone, but in r²SCAN stays 1.91 eV over where it began, which could hide a gain of its own."]}, {"hydrogen_is": "a hydroxyl", "hydrogen": [{"nearest_O_Å": 0.979, "next_O_Å": 1.8, "between_those_O_Å": 2.7, "nearest_O's_metals": "Zn at 1.98 Å (4 O), Zn at 2.03 Å (4 O), Zn at 2.32 Å (5 O)", "Bader_charge_e": 0.6}], "trapped_electrons": {"of_the_highest_filled_level": "In with 2 O has 24% (and gains 0.91 e), Zn with 3 O has 14% (and gains 0.23 e)", "closest_of_those_metals": "In–Zn at 2.50 Å, against 2.84 in the perfect film"}, "H's_wavenumbers_cm⁻¹": [3433, 965, 774], "film's_change": {"furthest_move": "O by 2.58 Å", "move_over_0.5_Å": "1 O, 2 Zn and 1 In", "bonds_broken": "5 In–O, 1 Ga–O and 3 Zn–O", "bonds_made": "4 Zn–O"}, "atoms_within_3.5_Å_xyz": "H 0.00 0.00 0.00; O 0.45 -0.54 -0.69; O -1.03 1.40 0.49; Zn -1.16 -0.24 -1.89; Zn 0.16 1.56 1.97; O 2.03 0.93 1.29; Zn 0.77 -2.49 -0.72; Zn 2.71 -0.18 -0.34; O -2.66 -0.76 -0.67; O -0.65 1.58 -2.50; In -2.86 0.61 1.10; Ga 2.12 2.46 0.22; In 0.74 -2.24 2.32; O 2.69 1.60 -1.37; In -1.42 2.93 -1.07; Zn 1.28 1.77 -2.68; O 2.59 -1.90 -1.29", "formation_energy_eV": {"r²SCAN": 0.92, "HSE06": 0.45, "DD-PBE0": 0.09, "HISS": -0.08, "HSE06, relaxed": 0.42}, "notes": ["The film doesn't go back once this form is undone, but in r²SCAN stays 1.22 eV over where it began, which could hide a gain of its own."]}, {"hydrogen_is": "a hydroxyl", "hydrogen": [{"nearest_O_Å": 0.968, "next_O_Å": 2.42, "between_those_O_Å": 2.73, "nearest_O's_metals": "In at 2.13 Å (5 O), In at 2.36 Å (4 O), In at 2.55 Å (6 O)", "Bader_charge_e": 0.54}], "trapped_electrons": {"of_the_highest_filled_level": "In with 4 O has 20% (and gains 0.62 e), In with 5 O has 14% (and gains 0.40 e)", "closest_of_those_metals": "In–In at 2.75 Å, against 3.48 in the perfect film"}, "H's_wavenumbers_cm⁻¹": [3689, 820, 533], "film's_change": {"furthest_move": "O by 1.14 Å", "move_over_0.5_Å": "2 O, 1 In and 1 Zn", "bonds_broken": "4 In–O", "bonds_made": "1 In–O and 2 Zn–O"}, "atoms_within_3.5_Å_xyz": "H 0.00 0.00 0.00; O 0.74 -0.01 -0.62; O 1.24 -0.41 2.04; O -1.59 1.45 1.32; In 1.17 1.99 -1.21; O -2.30 -0.90 -0.92; Zn -0.62 0.24 2.57; Zn -1.26 -2.47 -0.19; O 0.62 -2.70 -0.64; In 2.22 -1.70 0.61; In -2.49 1.26 -0.66; In 0.58 -1.35 -2.56; O -0.90 2.24 -1.76; O 1.70 2.54 0.78; Zn -0.15 2.90 1.38; Ga 2.09 1.37 2.28", "formation_energy_eV": {"r²SCAN": 0.98, "HSE06": 0.68, "DD-PBE0": 0.34, "HISS": 0.42, "HSE06, relaxed": 0.64}, "notes": ["Here, in r²SCAN, the highest filled level lies over the conduction edge or within 0.3 eV of it, so in a larger cell the band may take its electrons."]}, {"hydrogen_is": "a hydroxyl", "hydrogen": [{"nearest_O_Å": 1.06, "next_O_Å": 1.36, "between_those_O_Å": 2.42, "nearest_O's_metals": "Zn at 1.94 Å (4 O), Ga at 1.95 Å (5 O), Zn at 1.98 Å (5 O)", "Bader_charge_e": 0.63}], "trapped_electrons": {"of_the_highest_filled_level": "In with 4 O has 18% (and gains 0.61 e), In with 4 O has 14% (and gains 0.54 e)", "closest_of_those_metals": "In–In at 2.81 Å, against 3.79 in the perfect film"}, "H's_wavenumbers_cm⁻¹": [1958, 1312, 1224], "film's_change": {"furthest_move": "O by 1.92 Å", "move_over_0.5_Å": "5 O, 1 In and 3 Zn", "bonds_broken": "4 In–O and 3 Zn–O", "bonds_made": "6 Zn–O"}, "atoms_within_3.5_Å_xyz": "H 0.00 0.00 0.00; O -0.16 -0.16 -1.04; O 0.22 0.22 1.33; Zn -0.68 -1.68 1.53; Zn -1.44 1.19 -1.55; Ga 1.51 0.33 -1.91; Zn -0.09 -2.10 -1.43; In 2.08 1.18 1.28; O 0.45 -2.73 0.30; O -1.96 2.03 0.16; O 2.60 1.13 -0.70; In -0.96 1.66 2.23; O 1.91 -1.53 -1.81; O -2.51 -1.24 1.54; O 0.36 1.78 -2.65; O 2.77 -0.92 1.51", "formation_energy_eV": {"r²SCAN": 1.06, "HSE06": 0.64, "DD-PBE0": 0.3, "HISS": 0.28, "HSE06, relaxed": 0.59}, "notes": ["Here, in r²SCAN, the highest filled level lies over the conduction edge or within 0.3 eV of it, so in a larger cell the band may take its electrons.", "The film doesn't go back once this form is undone, but in r²SCAN stays 1.48 eV over where it began, which could hide a gain of its own."]}], "that_level_with_the_lower_of_H⁻_and_a_hydroxyl_beside_two_trapped_electrons_eV": {"r²SCAN": 1.22, "HSE06": 0.92, "DD-PBE0": 0.58, "HISS": 0.49, "HSE06, relaxed": 0.88}, "methods_agree_on_that_one's_sign": true, "notes": ["The defect was undone at 61 minima of charge +1, and the film gained under 0.05 eV at each."], "run_times": ["rough r²SCAN relaxations of a search, in our DFT code, 74 runs (162 to 163 atoms): 9 to 58 s each on one H200.", "r²SCAN single points at the search's sites, with the search for lower states, in our DFT code, 4 runs (163 atoms): 56 to 111 s each on one H200.", "r²SCAN single points at the search's sites, with the search for lower states, in our DFT code (163 atoms): 23 s on one H100.", "r²SCAN relaxation and single point, in our DFT code, 6 runs (162 to 163 atoms): 14 to 18 s each on one H200.", "single points in HSE06, DD-PBE0, HISS, with the search for lower states, in our DFT code, 15 runs (162 to 163 atoms): 38 to 78 s each on one H200.", "HSE06 relaxation and single point, in our DFT code, 6 runs (162 to 163 atoms): 20 to 46 s each on one H200.", "single points in r²SCAN, HSE06, DD-PBE0, HISS, with the search for lower states, in our DFT code (162 atoms): 124 s on one H200.", "single points in HSE06, with the search for lower states, in our DFT code (162 atoms): 36 s on one H200.", "the whole cell's rough r²SCAN force constants, by finite differences, in our DFT code, 12 runs (163 atoms): 114 to 167 s each on one H200.", "r²SCAN saddle search and single point, in our DFT code, 9 runs (163 atoms): 13 to 20 s each on one H200.", "HSE06 saddle search and single point, in our DFT code, 9 runs (163 atoms): 25 to 39 s each on one H200.", "the molecule H₂ in each method, in our DFT code (2 atoms): 46 s on one H200.", "r²SCAN saddle search and single point, in our DFT code, 5 runs (163 atoms): 183 to 628 s each on 8 vCPUs (AMD EPYC, Intel Xeon).", "single points in HSE06, DD-PBE0, HISS, with the search for lower states, in our DFT code, 8 runs (163 atoms): 39 to 65 s each on one H100.", "HSE06 saddle search and single point, in our DFT code, 4 runs (163 atoms): 31 to 51 s each on one H100.", "the whole cell's rough r²SCAN force constants, by finite differences, in our DFT code, 5 runs (163 atoms): 127 to 139 s each on one H100.", "r²SCAN force constants by finite differences, in our DFT code, 5 runs (163 atoms): 13 to 15 s each on one H200.", "rough r²SCAN relaxations of a search, in our DFT code, 107 runs (162 to 163 atoms): 157 to 2,389 s each on 4 vCPUs (AMD EPYC, Intel Xeon).", "r²SCAN relaxation and single point, in our DFT code, 5 runs (162 to 163 atoms): 141 to 159 s each on 8 vCPUs (AMD EPYC).", "HSE06 relaxation and single point, in our DFT code, 3 runs (163 atoms): 24 to 35 s each on one H100.", "r²SCAN force constants by finite differences, in our DFT code, 3 runs (163 atoms): 503 to 517 s each on 8 vCPUs (Intel Xeon)."]}